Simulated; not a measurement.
{"conductor": "TiSi2 (C54)", "space_group": "Fddd", "boundary": "(131) twin boundary", "disorientation_deg": 67, "guest": "Mg in place of Si", "series": ["The resistance that guests add to the (131) twin boundary of TiSi2 (C54)", "The resistance that Mg adds to conductors' grain boundaries"], "method": "Landauer transmission at zero bias between two semi-infinite perfect crystals, from plane-wave PAW DFT in our DFT code, in r²SCAN, PBEsol and LAK (the meta-GGA of Lebeda, Aschebrock and Kümmel), all on one structure. The junction's potential comes from a slab of 132 atoms, with about 15 Å or more of each crystal, k-points that span 38 Å or more, a Gaussian smearing of 0.1 eV and no search for lower electronic states. Each crystal's potential comes from a bulk run of its own. The plane waves fade out smoothly around 360 eV in r²SCAN, 330 eV in PBEsol and 570 eV in LAK. The conductance per area, G, is averaged over the electrons' energies at 300 K, with the atoms at rest, and is summed over 791 inequivalent k-points in r²SCAN, which the program refined. With G₁ and G₂ the perfect crystals' ballistic conductances, the specific resistance is 1/G − (1/G₁ + 1/G₂)/2, a formula that takes the arriving electrons' directions to be randomised. 1 fΩ m² is 10⁻¹⁵ Ω m². Those sizes and methods are of the cell with 2.74 guests per nm². The clean boundary has the same cutoffs, in its own repeat.", "structure_found_by": "The clean boundary is flat, ordered and at 0 K. 1,175 trials on interatomic potentials, ranked by the learned potential PET-MAD, proposed its forms, at the crystal's own composition. r²SCAN relaxed the best in a periodic bicrystal, whose boundaries are about 14 Å apart, and this is the lowest that ended soundly, or the simplest that ties with it. It was then set between two perfect crystals at r²SCAN's lattice, which were held at the offset of that bicrystal's grains, and r²SCAN relaxed the 21 Å between them again, in a slab with about 7 Å or more of each. At 1.37 guests per nm², a learned potential proposed the guest's sites, r²SCAN relaxed 7 of them, and the lowest sound one was taken. Each denser cell starts from that site in a smaller repeat, with no new search, so it needn't be the lowest form at its coverage, and whether it would form wasn't calculated. Every cell was relaxed as a bicrystal with guests at one of its two boundaries, whose grains could part and slide, and then between perfect crystals as the clean one was. The guests are an ordered array, and not a random one. The dilute guest had no moment over 0.1 μB, so no cell has spin.", "tests": "On 15 ordered grain boundaries in 11 conductors, 25 Å of each crystal in the slab changed the resistance by at most 0.5%. Relaxing a region about 10 Å thicker around each of those boundaries changed its resistance by at most 2%. As a second code, SIESTA with TBtrans repeated 200 of our smaller ordered boundaries in PBEsol, on the same structures and by the same formula. Of those, 95 had a guest, and 183 were drawn at random. It gave no result on 2 more. Our DFT code's whole resistance differed from SIESTA's by a median 1.3%, and by at most 20%. In seven null tests, in which the guest was the host's own atom in a shaken supercell, the resistance came within 1.5% of the clean boundary's, and our margin for a real change is twice that. Without the refined run, what the guests add in the main method moved by a median 0.2% of the clean boundary's resistance, and by at most 3%, in 51 cells of 19 cases. A null test at copper's coherent twin was then 3.6% off, so without that run the margin is 7% at a boundary that reflects under a tenth.", "lab_check": "We found no usable measurement of what a known amount of an impurity adds to a boundary's resistance. On elemental metals' clean boundaries this method missed its lab check, as in earlier studies, since real polycrystals resisted up to several times as much.", "the_dilute_site": {"about": "In r²SCAN, PBEsol and RPBE, on r²SCAN's structures, scaled to each method's lattice, at a fixed length and at 0 K. A negative energy favours the boundary over the guest's lowest such site in the bulk. In 20 tests, twice the area moved such an energy by about 0.04 eV on average (3 to 6% of the mean size), and by 0.2 eV at most. The lab check above isn't of these energies.", "sort": "in place of Si", "distance_from_the_boundary's_plane_A": 0.35, "segregation_energy_eV": {"r²SCAN": -0.7, "PBEsol": -0.74, "RPBE": -0.65}}, "by_coverage": [{"guests_per_nm2": 1.37, "guests'_spacing_along_their_rows_and_between_those_A": [8.3, 8.8], "doubts": ["Some of these results are doubtful; see the notes after them."], "results": {"r²SCAN": {"specific_resistance_fOhm_m2": 1.7, "conductance_per_fOhm_m2": 0.3032, "perfect_crystal's_ballistic_conductance_per_fOhm_m2": 0.624, "percent_of_channels_reflected": 51.4, "program's_estimate_of_the_k_sum's_error_in_the_conductance_percent": 0.7}, "PBEsol": {"specific_resistance_fOhm_m2": 1.68, "conductance_per_fOhm_m2": 0.3041, "perfect_crystal's_ballistic_conductance_per_fOhm_m2": 0.623, "percent_of_channels_reflected": 51.2, "program's_estimate_of_the_k_sum's_error_in_the_conductance_percent": 0.7}, "LAK": {"specific_resistance_fOhm_m2": 1.67, "conductance_per_fOhm_m2": 0.3062, "perfect_crystal's_ballistic_conductance_per_fOhm_m2": 0.628, "percent_of_channels_reflected": 51.3, "program's_estimate_of_the_k_sum's_error_in_the_conductance_percent": 0.7}}, "clean_boundary's_specific_resistance_fOhm_m2": {"r²SCAN": 1.94, "PBEsol": 1.92, "LAK": 1.91}, "added_resistance_fOhm_m2": {"r²SCAN": -0.25, "PBEsol": -0.24, "LAK": -0.23}, "added_as_percent_of_the_clean": {"r²SCAN": -13, "PBEsol": -12, "LAK": -12}, "agreement": "All 3 methods with a value have it lower the resistance, by 12% to 13%.", "in_r²SCAN": {"guest's_neighbours_within_1.25_times_its_shortest_bonds_A": {"Si": [2.62, 2.64, 2.65, 2.72, 2.79, 2.85, 3.02, 3.06], "Ti": [2.8, 2.81, 2.83, 2.87]}, "widening_over_the_clean_boundary_A": 0.1, "grains'_slide_from_the_start_A": 0.14, "largest_change_in_a_distance_under_3.5_A_from_the_start_A": 0.16, "guest's_Bader_charge_e": 1.55}, "notes_on_the_results": {"doubts": ["In r²SCAN and PBEsol and LAK this cell or the clean one lacks the second, refined self-consistent run, so their difference is less sure."]}}, {"guests_per_nm2": 2.74, "guests'_spacing_along_their_rows_and_between_those_A": [4.9, 7.5], "doubts": ["Some of these results are doubtful; see the notes after them."], "results": {"r²SCAN": {"specific_resistance_fOhm_m2": 1.79, "conductance_per_fOhm_m2": 0.2947, "perfect_crystal's_ballistic_conductance_per_fOhm_m2": 0.624, "percent_of_channels_reflected": 52.7, "program's_estimate_of_the_k_sum's_error_in_the_conductance_percent": 0.7}, "PBEsol": {"specific_resistance_fOhm_m2": 1.79, "conductance_per_fOhm_m2": 0.2945, "perfect_crystal's_ballistic_conductance_per_fOhm_m2": 0.623, "percent_of_channels_reflected": 52.7, "program's_estimate_of_the_k_sum's_error_in_the_conductance_percent": 0.7}, "LAK": {"specific_resistance_fOhm_m2": 1.77, "conductance_per_fOhm_m2": 0.2971, "perfect_crystal's_ballistic_conductance_per_fOhm_m2": 0.628, "percent_of_channels_reflected": 52.7, "program's_estimate_of_the_k_sum's_error_in_the_conductance_percent": 0.7}}, "clean_boundary's_specific_resistance_fOhm_m2": {"r²SCAN": 1.94, "PBEsol": 1.92, "LAK": 1.91}, "added_resistance_fOhm_m2": {"r²SCAN": -0.15, "PBEsol": -0.13, "LAK": -0.13}, "added_as_percent_of_the_clean": {"r²SCAN": -8, "PBEsol": -7, "LAK": -7}, "agreement": "All 3 methods with a value have it lower the resistance, by 7% to 8%.", "in_r²SCAN": {"guest's_neighbours_within_1.25_times_its_shortest_bonds_A": {"Si": [2.57, 2.62, 2.65, 2.69, 2.76, 2.82, 2.97, 3.17], "Ti": [2.79, 2.87, 2.89, 2.91]}, "widening_over_the_clean_boundary_A": 0.18, "grains'_slide_from_the_start_A": 0.21, "largest_change_in_a_distance_under_3.5_A_from_the_start_A": 0.23, "guest's_Bader_charge_e": 1.57}, "notes_on_the_results": {"doubts": ["In r²SCAN and PBEsol and LAK this cell or the clean one lacks the second, refined self-consistent run, so their difference is less sure."]}}], "the_boundary": {"about": "In r²SCAN, for the clean boundary in the periodic bicrystal. A bond joins unlike atoms within 3.47 Å. An atom is disturbed if its neighbours lie, as a root mean square, over a tenth of the shortest bond from their places in either grain.", "lattice_constants_A": [4.779, 8.228, 8.521], "energy_J_m2": 0.543, "excess_volume_A3_per_A2": -0.03, "repeat's_area_A2": 36.6, "the_boundary's_plane_is": "no mirror or glide plane", "disturbed_atoms_per_nm2": 32.8, "net_bonds_missing_per_nm2": 2.7, "shortest_distances_A": {"bicrystal": {"Si–Si": 2.42, "Si–Ti": 2.49, "Ti–Ti": 3.11}, "bulk": {"Si–Si": 2.52, "Si–Ti": 2.55, "Ti–Ti": 3.19}}}, "structure_at_2.74_guests_per_nm2": {"guest's_place_among_the_atoms_between_counted_from_0": 28, "repeat_in_the_plane_A": [[4.885, 0.0, 0.0], [1.3787, 7.4844, 0.0]], "lower_crystal": {"fills_the_heights_below_A": 2.975, "vectors_A": [[-4.885, 0.0, 0.0], [-1.3787, -7.4844, 0.0], [-2.5475, -3.482, 2.2912]], "atoms_A": [["Ti", 2.509, 3.43, 12.426], ["Ti", 3.783, 4.04, 9.562], ["Si", 5.056, 3.915, 5.581], ["Si", 5.056, 5.385, 7.815], ["Si", 3.783, 2.513, 7.242], ["Si", 3.783, 5.566, 11.881]]}, "atoms_between_A": [["Si", 3.888, 4.865, 3.238], ["Ti", 5.058, 2.391, 3.263], ["Si", 2.717, 7.396, 3.292], ["Si", 1.445, 6.001, 4.955], ["Ti", 2.612, 3.52, 4.985], ["Si", 3.782, 1.046, 5.012], ["Si", 1.341, 1.382, 5.523], ["Ti", 3.887, 6.392, 5.554], ["Si", 5.057, 3.918, 5.58], ["Si", 3.783, 2.514, 7.239], ["Ti", 0.067, 0.037, 7.271], ["Si", 2.614, 5.046, 7.302], ["Si", 5.055, 5.392, 7.826], ["Ti", 1.337, 2.907, 7.837], ["Si", 2.508, 0.427, 7.877], ["Si", 2.596, 6.502, 9.524], ["Ti", 3.775, 4.045, 9.551], ["Si", 4.948, 1.565, 9.576], ["Si", 2.516, 1.929, 10.11], ["Si", 1.334, 4.421, 10.19], ["Ti", 5.041, 6.913, 10.21], ["Ti", 1.257, 0.551, 11.771], ["Si", 4.901, 3.017, 11.826], ["Si", 3.734, 5.481, 11.866], ["Si", 3.727, 0.996, 12.424], ["Si", 1.269, 5.827, 12.438], ["Ti", 2.425, 3.398, 12.496], ["Si", 0.857, 1.862, 14.139], ["Mg", 3.157, 6.682, 14.159], ["Ti", 4.812, 4.309, 14.212], ["Ti", 3.321, 1.539, 14.918], ["Si", 2.347, 3.955, 15.005], ["Si", 5.571, 6.604, 15.041], ["Si", 3.583, 5.438, 16.581], ["Ti", 0.909, 0.441, 16.601], ["Si", 4.676, 2.9, 16.631], ["Ti", 1.124, 5.033, 17.129], ["Si", 2.224, 2.575, 17.134], ["Si", 3.362, 0.065, 17.231], ["Si", 4.68, 1.431, 18.887], ["Ti", 3.51, 3.894, 18.896], ["Si", 2.338, 6.374, 18.93], ["Si", 4.782, 6.027, 19.445], ["Ti", 2.234, 1.025, 19.47], ["Si", 1.067, 3.513, 19.493], ["Si", 2.337, 4.899, 21.156], ["Ti", 6.052, 7.377, 21.182], ["Si", 3.502, 2.37, 21.224], ["Si", 1.059, 2.032, 21.73], ["Ti", 4.778, 4.504, 21.755], ["Si", 3.611, 6.98, 21.789], ["Si", 3.503, 0.897, 23.447], ["Ti", 2.337, 3.377, 23.477], ["Si", 1.167, 5.852, 23.499]], "upper_crystal": {"fills_the_heights_above_A": 23.764, "vectors_A": [[4.885, 0.0, 0.0], [1.3787, 7.4844, 0.0], [2.5475, 3.482, 2.2912]], "atoms_A": [["Ti", 3.61, 3.984, 26.342], ["Ti", 2.336, 3.374, 23.478], ["Si", 1.062, 3.499, 19.497], ["Si", 1.062, 2.029, 21.731], ["Si", 2.336, 4.901, 21.158], ["Si", 2.336, 1.848, 25.797]]}}, "run_times": ["r²SCAN relaxation between two leads, in our DFT code (90 atoms): 16 s on one H200.", "r²SCAN relaxation of a bicrystal and its third vector, in our DFT code, 2 runs (144 atoms): 129 to 300 s each on 32 vCPUs (AMD EPYC, Intel Xeon).", "r²SCAN relaxation between two leads, in our DFT code, 2 runs (90 to 180 atoms): 64 to 397 s each on 32 vCPUs (AMD EPYC, Intel Xeon).", "r²SCAN transmission in our DFT code, 3 runs (132 to 264 atoms): 889 to 4,001 s each on 32 vCPUs (AMD EPYC, Intel Xeon).", "PBEsol transmission in our DFT code, 3 runs (132 to 264 atoms): 740 to 2,038 s each on 32 vCPUs (AMD EPYC).", "LAK transmission in our DFT code, 3 runs (132 to 264 atoms): 1,679 to 7,610 s each on 32 vCPUs (AMD EPYC, Intel Xeon).", "r²SCAN relaxation of a bicrystal and its third vector, in our DFT code, 2 runs (72 atoms): 118 to 168 s each on 16 vCPUs (Intel Xeon, Intel Xeon Platinum 8375C)."]}